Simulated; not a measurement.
{"formula": "Ag2Al2Se3S", "space_group": "C2", "property": "Seebeck coefficient against doping and temperature", "of": {"carriers": "electrons"}, "method": {"name": "Boltzmann equation at a constant relaxation time, on r²SCAN's bands with spin–orbit coupling", "program": "The DFT code and BoltzTraP2 26.3.1"}, "notes": ["BoltzTraP2 interpolated the bands from 481 k-points that symmetry leaves distinct, and misses further points near the edges by about 1 meV.", "Each mass is that of one parabolic band with as many electrons and the same conductivity or Seebeck coefficient.", "The values without an axis are for grains of all orientations side by side. In so low a symmetry the axes are the conductivity's principal ones, which are found anew at each doping and temperature.", "While one sign of carrier conducts, the coefficient depends on how the relaxation time changes with energy, and not on its length. The second set of values has scattering in proportion to the density of states, which in doped crystals missed measurements by more, nearly always falling short, and sometimes had the wrong sign.", "The highest power factor is sought among the dopings of 10¹⁷ to 10²¹ per cm³ that give the coefficient the carriers' own sign, and leave the Fermi level within 0.5 eV of the gap.", "Doping only moves the Fermi level in the static crystal's bands, which is crude at 10²¹ per cm³. Phonon drag and polarons are left out, and whether the crystal can be so doped or so heated isn't calculated.", "The remaining notes are on the crystal's structure and ground state.", "r²SCAN puts Cu's and Ag's filled d levels too high, so such a compound's gap is typically 0.6 to 1.1 eV too narrow, and can close."], "caution": "Some of these results are doubtful; see the notes after them.", "structure": {"cell": {"a": 12.223, "b": 5.982, "c": 5.883, "beta": 118.28}, "sites": [["Ag", "4c", 0.1158, 0, 0.8415], ["Al", "4c", 0.1233, 0.489, 0.3775], ["Se", "2a", 0, 0.7069, 0], ["Se", "4c", 0.2539, 0.7348, 0.7204], ["S", "2b", 0, 0.296, 0.5]], "relaxed_in": "r²SCAN", "starting_structure": "a calculated one from the Open Quantum Materials Database"}, "values": {"net_doping_per_cm3": [1e+18, 1e+19, 1e+20, 1e+21], "seebeck_coefficient_microvolt_per_K": {"300 K": [-280, -111, -29, null], "600 K": [-371, -184, -58, null], "900 K": [-426, -235, -86, null]}, "seebeck_coefficient_with_scattering_by_density_of_states_microvolt_per_K": {"300 K": [-230, -75, -12, null], "600 K": [-317, -136, -25, null], "900 K": [-369, -180, -41, null]}, "seebeck_coefficient_by_axis_microvolt_per_K": {"best conducting": {"300 K": [-280, -111, -29, null], "600 K": [-370, -184, -58, null], "900 K": [-425, -234, -85, null]}, "second": {"300 K": [-280, -112, -30, null], "600 K": [-371, -185, -59, null], "900 K": [-426, -235, -86, null]}, "third": {"300 K": [-281, -112, -29, null], "600 K": [-371, -185, -59, null], "900 K": [-426, -235, -86, null]}}, "conductivity_over_relaxation_time_1e18_per_ohm_m_s": {"300 K": [0.14, 1.4, 11, null], "600 K": [0.14, 1.3, 11, null], "900 K": [0.13, 1.3, 11, null]}, "conductivity_over_relaxation_time_by_axis_1e18_per_ohm_m_s": {"best conducting": {"300 K": [0.15, 1.4, 11, null], "600 K": [0.14, 1.4, 11, null], "900 K": [0.13, 1.3, 11, null]}, "second": {"300 K": [0.14, 1.4, 11, null], "600 K": [0.13, 1.3, 11, null], "900 K": [0.13, 1.2, 11, null]}, "third": {"300 K": [0.14, 1.4, 11, null], "600 K": [0.13, 1.3, 11, null], "900 K": [0.13, 1.2, 10, null]}}, "fermi_level_above_the_conduction_band_bottom_eV": {"300 K": [-0.01, 0.08, 0.36, null], "600 K": [-0.09, 0.05, 0.35, null], "900 K": [-0.19, 0.01, 0.34, null]}, "conductivity_mass_in_electron_masses": {"300 K": [0.2, 0.2, 0.26, null], "600 K": [0.21, 0.21, 0.26, null], "900 K": [0.22, 0.23, 0.27, null]}, "seebeck_mass_in_electron_masses": {"300 K": [0.19, 0.19, 0.21, null], "600 K": [0.19, 0.19, 0.21, null], "900 K": [0.2, 0.2, 0.22, null]}, "highest_power_factor_over_relaxation_time_1e10_W_per_m_K2_s": {"300 K": 1.7, "600 K": 4.8, "900 K": 8.6}, "doping_at_that_power_factor_per_cm3": {"300 K": 7e+18, "600 K": 2e+19, "900 K": 4e+19}, "seebeck_coefficient_at_that_power_factor_microvolt_per_K": {"300 K": -135, "600 K": -134, "900 K": -138}, "gap_of_these_bands_eV": 1.94}, "ground_state": {"method": "r²SCAN", "program": "dft", "energy_above_hull_meV_per_atom": 3, "magnetic_order": "none"}, "notes_on_the_results": {"notes": ["The bands have a gap of 1.94 eV, against a gap of 1.96 eV without spin–orbit coupling.", "Within 0.3 eV of their bottom, the conduction bands have minima at Γ (one valley).", "A null Seebeck coefficient at one doping is where the Fermi level would lie over 0.5 eV beyond the gap, which wasn't calculated."], "on_the_method": {"known_error": "In our only tests with gaps over 1 eV in r²SCAN, on three oxides and TiCoSb, whose gaps reach 2.2 eV, it fell short of all 14 measured coefficients, typically by a third."}}, "run_times": {"this_property": ["r²SCAN+SOC single point with band energies, 4 runs (8 atoms, 60 k-points): from 13 s (bands at 5 k-points) to 64 s (bands at 199 k-points) on 16 vCPUs (AMD EPYC), summing to 2.6 min.", "BoltzTraP2, band interpolation and Boltzmann transport (8 atoms, 14 bands, 481 irreducible k-points): 26 s on 4 vCPUs (AMD EPYC).", "BoltzTraP2, band interpolation and search for valleys (8 atoms, 14 bands, 481 irreducible k-points): 20 s on 4 vCPUs (AMD EPYC).", "Together these used 44 vCPU-minutes."]}}